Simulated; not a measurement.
{"formula": "LiBa4Pa3S12", "space_group": "Im-3m", "property": "effective masses", "method": {"name": "r²SCAN+rVV10 without spin–orbit coupling or phonons, as the bare bands' conductivity masses, averaged over each edge's carriers at 300 K", "program": "The DFT code and BoltzTraP2 26.3.1"}, "notes": ["The distance to the next band is the least at one k-point, among the states within 0.1 eV of the edge.", "The calculated cell is nearly 4 copies of a smaller one. That folds the bands, so the next band can be the same one, brought from another wavevector.", "In reality an actinide's 5f bands are much changed by spin–orbit coupling and by correlation, which are left out, so the figures for any edge that is made of them are only a rough guide.", "The remaining notes are on the crystal's structure and ground state.", "Few compounds of Pa have been made, so a missing competing phase is likelier than usual.", "The gap in r²SCAN+rVV10 is typically 20 to 30% too narrow, by our tests.", "With spin–orbit coupling a gap in r²SCAN+rVV10 is usually too narrow, so it needn't be nearer the real one than the gap without."], "caution": "Some of these results are doubtful; see the notes after them.", "values": {"electron_mass_mₑ": 10, "electron_density_of_states_mass_mₑ": 16, "effective_density_of_conduction_states_at_300_K_per_cm3": 1.5e+21, "distance_to_the_next_conduction_band_eV": 0.0, "hole_mass_mₑ": 0.85, "hole_density_of_states_mass_mₑ": 2.8, "effective_density_of_valence_states_at_300_K_per_cm3": 1.1e+20, "distance_to_the_next_valence_band_eV": 0.0}, "structure": {"cell": {"a": 10.348}, "sites": [["Li", "2a", 0, 0, 0], ["Ba", "8c", 0.25, 0.25, 0.25], ["Pa", "6b", 0, 0.5, 0.5], ["S", "12d", 0.25, 0, 0.5], ["S", "12e", 0.2536, 0, 0]], "relaxed_in": "r²SCAN+rVV10", "starting_structure": "a calculated one from the Alexandria database"}, "ground_state": {"method": "r²SCAN+rVV10", "program": "dft", "energy_above_hull_meV_per_atom": 55, "magnetic_order": "none"}, "notes_on_the_results": {"notes": ["Three bands meet at the valence top, to within 5 meV."], "on_the_method": {"known_error": "We have no test on bands as narrow as its electrons', whose masses depend strongly on the functional, and whose real carriers often hop as small polarons."}}, "run_times": {"this_property": ["r²SCAN+rVV10 single point with band energies (20 atoms, 3×3×3 k-mesh, bands at 10 k-points): 17 s on 4 vCPUs (Intel Xeon).", "r²SCAN+rVV10 single point with band energies, 5 runs (20 atoms, 3×3×3 k-mesh): from 13 s (bands at 61 k-points) to 2.7 min (bands at 320 k-points) on 16 vCPUs (Intel Xeon), summing to 6.7 min.", "BoltzTraP2, band interpolation and Boltzmann transport (20 atoms, 18 bands, 269 irreducible k-points): 10 s on 4 vCPUs (Intel Xeon).", "Together these used 1.8 vCPU-hours."]}}